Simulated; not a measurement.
{"formula": "CdSnSb2", "space_group": "I-42d", "property": "lattice thermal conductivity", "of": {"temperature_K": 600}, "method": {"name": "the phonons' Boltzmann equation with three-phonon, four-phonon and isotope scattering but none by electrons, and wave-like tunnelling between branches, on forces from r²SCAN+rVV10", "program": "The DFT code, phono3py 4.13 and FourPhonon 1.3, with our own scripts for the force constants", "known_error": "In our test of r²SCAN near 300 K on 7 crystals with such strongly damped phonons, it was typically a factor of 1.4 from the measured value, and mostly too low. None of those was a metal or a magnet, or held hydrogen."}, "notes": ["The crystal is taken as perfectly ordered, and any mixing of its elements on one kind of site, as in a solid solution, would usually lower the conductivity, and greatly if their masses differ widely.", "The conductivity is a mean over directions, for the perfect lattice as it is at 0 K, whether or not that survives to this temperature.", "The force constants were fitted to the forces in 140 randomly displaced supercells, without the long-range forces of Born charges, which need a gap.", "The strongest bonds set the cubic forces' share, which says little of a loosely held atom.", "The carriers' medians are weighted by the heat that each mode carries, and that of the free path needn't be the product of the other two. These medians follow whichever modes still carry the heat, so more scattering can raise them.", "Branches are counted from the lowest at each wavevector.", "The phonons' mesh has 1,210 wavevectors, and a listed mode's share of the heat is that of all its equivalent wavevectors together. The modes nearest Γ also stand for the longer waves that the mesh misses, so their shares, and those of the lowest frequencies, depend on the mesh. The four-phonon rates are sampled at random, so the lifetime and share of a mode that is scattered mostly that way can be far off.", "Tunnelling between branches is in the conductivity, and is left out of the shares of the heat and of the medians.", "The grains' walls are taken to scatter every phonon.", "The heat capacity and the diffusivity too are the vibrations' alone.", "The supercells' electrons are smeared by 0.2 eV, which weakens any anomaly that comes from the Fermi surface.", "Wavevectors q are in the reciprocal axes of the conventional cell.", "The values leave out spin–orbit coupling."], "caution": "Some of these results are doubtful; see the notes after them.", "structure": {"cell": {"a": 6.531, "c": 12.904}, "sites": [["Cd", "4a", 0, 0, 0], ["Sn", "4b", 0, 0, 0.5], ["Sb", "8d", 0.2481, 0.25, 0.125]], "relaxed_in": "r²SCAN+rVV10", "starting_structure": "a calculated one from the Materials Project"}, "values": {"conductivity_W_per_m_K": 2.2, "conductivity_by_axis_W_per_m_K": {"a": 2.2, "b": 2.2, "c": 2.3}, "isotopically_pure_conductivity_W_per_m_K": 2.2, "conductivity_in_100_nm_grains_W_per_m_K": 1.3, "frequency_below_which_heat_is_carried_in_100_nm_grains_cm-1": {"50%": 32, "90%": 93}, "percent_of_heat_by_the_lowest_three_branches_in_100_nm_grains": 53, "lattice_thermal_diffusivity_mm2_per_s": 1.9, "isochoric_heat_capacity_MJ_per_m3_K": 1.19, "heat_carriers": {"median_free_path_nm": 75, "median_speed_km_per_s": 1.8, "median_lifetime_ps": 41, "percent_of_heat_capacity_that_carries_half_the_heat": 0.59}, "frequency_below_which_heat_is_carried_cm-1": {"50%": 23, "90%": 71}, "percent_of_heat_by_frequency_cm-1": {"0 to 10": 13, "10 to 20": 31, "20 to 30": 22, "30 to 40": 9, "40 to 50": 7, "50 to 60": 5, "60 to 70": 3, "70 to 80": 3, "80 to 90": 2, "90 to 100": 2, "over 100": 4}, "percent_of_heat_by_branch": {"1": 28, "2": 29, "3": 15, "4": 2, "5": 4, "6": 4, "7 to 24": 18}, "modes_that_carry_the_most_heat": [{"branch": 2, "at": "q = (1/11, 0, 0)", "equivalent_wavevectors": 4, "frequency_cm-1": 10, "speed_km_per_s": 2.0, "lifetime_ps": 280, "percent_of_heat": 4.7}, {"branch": 3, "at": "q = (1/11, 0, 0)", "equivalent_wavevectors": 4, "frequency_cm-1": 15, "speed_km_per_s": 3.3, "lifetime_ps": 100, "percent_of_heat": 4.6}, {"branch": 1, "at": "q = (1/11, 0, 0)", "equivalent_wavevectors": 4, "frequency_cm-1": 9, "speed_km_per_s": 2.0, "lifetime_ps": 260, "percent_of_heat": 4.2}, {"branch": 2, "at": "q = (1/11, 0, 1/5)", "equivalent_wavevectors": 8, "frequency_cm-1": 14, "speed_km_per_s": 2.0, "lifetime_ps": 120, "percent_of_heat": 3.8}, {"branch": 3, "at": "q = (0, 0, 1/5)", "equivalent_wavevectors": 2, "frequency_cm-1": 17, "speed_km_per_s": 3.2, "lifetime_ps": 130, "percent_of_heat": 3.4}, {"branch": 3, "at": "q = (1/11, 0, 1/5)", "equivalent_wavevectors": 8, "frequency_cm-1": 25, "speed_km_per_s": 3.4, "lifetime_ps": 32, "percent_of_heat": 2.8}, {"branch": 1, "at": "q = (1/11, 0, 1/5)", "equivalent_wavevectors": 8, "frequency_cm-1": 10, "speed_km_per_s": 1.4, "lifetime_ps": 180, "percent_of_heat": 2.7}, {"branch": 1, "at": "q = (0, 0, 1/5)", "equivalent_wavevectors": 2, "frequency_cm-1": 11, "speed_km_per_s": 2.0, "lifetime_ps": 240, "percent_of_heat": 2.2}], "heat_capacity_weighted_anharmonic_linewidth_percent_of_frequency": 4.0, "that_linewidth_without_four_phonon_scattering_percent": 2.6, "cubic_forces_at_classical_thermal_displacements_percent_of_harmonic": 28, "four_phonon_percent_of_heat_carrying_phonons_scattering": 35, "tunnelling_percent_of_conductivity": 5}, "ground_state": {"method": "r²SCAN+rVV10", "program": "dft", "energy_above_hull_meV_per_atom": 0, "magnetic_order": "none"}, "notes_on_the_results": {"notes": ["In r²SCAN+rVV10 the crystal has no gap, or one of under 0.1 eV. Heat that electrons carry, which is most of a good metal's, is left out, and so is their scattering of phonons. In our test, InAs, InSb and black phosphorus, whose calculated gaps are under 0.1 eV, came within 13% of their measured conductivities. Cu, TiC and θ-TaN came within 15% of the lattice's part in published calculations that have that scattering, but W was 4 times as high. Al was about 2 to 3.5 times as high as published even without it. TiN, HfN, TaC and NbC, which were checked for their high values, were 4 to 9 times as high as published lattice parts.", "The conductivity would be 67% higher without four-phonon scattering, and 1% lower in the relaxation-time approximation.", "Our own correction for the longest sound waves, which phono3py's mesh samples poorly, gives 15% of the conductivity.", "Tunnelling isn't calculated again for the mean values without four-phonon scattering, with one isotope of each element and in grains, but is held at 0.12 W/(m K).", "By the fitted force constants, the lowest optical mode at Γ is 32 cm⁻¹, moving the atoms mostly perpendicular to c, with 45% of its kinetic energy on Cd, 43% on Sb and 12% on Sn; and the lowest mode of the waves that double the cell, at q = (1/2, 1/2, 0), is 28 cm⁻¹, with 46% of its kinetic energy on Sb, 39% on Cd and 14% on Sn. Under 40 cm⁻¹ the fit can be off by tens of cm⁻¹, and can hide a weak instability.", "At 600 K its phonons are strongly damped. Heat then also shifts their frequencies, which is left out, and can change the value by a third or more.", "A separate calculation of its harmonic spectrum, by frozen waves, found no imaginary mode at its own wavevectors.", "The remaining notes are on the crystal's structure and ground state.", "The ground state's bands, in r²SCAN+rVV10, touch or overlap only slightly, and that functional can close a real gap."]}, "run_times": {"this_property": ["Drawing of randomly displaced supercells: 1 s on 4 vCPUs (Intel Xeon).", "r²SCAN+rVV10 single point, 144 runs: from 13 s (24 atoms, 16 k-points) to 85 s (40 atoms, 60 k-points) on 16 vCPUs (AMD EPYC), summing to 59 min.", "phono3py and FourPhonon, phonon Boltzmann transport with three-phonon scattering and randomly sampled four-phonon processes, after a fit of force constants to given forces (8 atoms, 1,210 three-phonon q-points): 3.3 min on 16 vCPUs (AMD EPYC).", "Together these used 17 vCPU-hours."]}}